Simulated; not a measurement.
{"material": "amorphous SiO₂/largely crystalline HfO₂ with an oxide layer of 50% La and 50% Lu, at 10.9×10¹⁴ cations/cm²", "family": "thinner and thicker dipole layers between amorphous silica and largely crystalline hafnia", "design": {"dopant": "La", "codopant": "Lu", "share": 50, "cations": 12}, "added_cations_1e14_per_cm2": {"La": 5.44, "Lu": 5.44}, "method": "Learned potentials made this structure. NEP89 quenched the two films, and PET-MAD relaxed them, and then, with every mass set to 25 u, melted the middle of the stack at 5000 K, held it at 3200 K for 4.5 ps, cooled it to 1400 K in 9 ps and then to 100 K, and relaxed it. r²SCAN at 500 eV (PAW, Γ point, dipole correction) then relaxed it for up to 12 steps, towards 0.12 eV/Å. Atoms tagged 0 stayed where the potentials put them, and those tagged 2 moved as one body. The undoped stacks' and crystalline oxides' values were calculated beforehand in the DFT code, with the same PAW files. A threshold shift is the vacuum step of a blank, which is the same stack with a layer of HfO₂, less this stack's. The blank's layer has as many cations as this one. What HSE06 adds to the blank is taken from a blank with eight. No cell was tested for whether bonds still join the silica to the hafnia.", "check_against_measurements": "At this dose the method failed its check. With La, Al and Y, mean shifts from the blank were 0.37 V off, where predicting no shift gives 0.29, though the three came out in the measured order. From the stack with no layer, which wasn't the check's zero, they were 0.20 V off. The measured values were interpolated or scaled from other doses, and the other elements and quantities are unchecked at this one. Measured with La alone, in other stacks: −55 mV for each 10¹⁴/cm² (Suarez-Segovia et al., IEEE Electron Device Letters), and −0.35 V from a cap of unknown dose (Sato et al., VLSI Symposium 2008). No measured shift was compared for Lu.", "limits": "There is no silicon channel, gate metal or fixed charge, and the layer was put at the interface by hand. The potentials have no explicit long-range electrostatics. PET-MAD's energies favour large dipoles more than r²SCAN's do, so it probably exaggerates differences between layers. The slab's free faces can set its gap. The melt's height is fixed by an assumed volume for each oxide, which the added thickness mostly repeats.", "note": "This is one small glass. Its step scatters from glass to glass by 0.6 to 1.2 V, depending on the layer, so only the mean of many is a prediction. A state's shares are as the DFT code divides it among the atoms, and another division would give other shares.", "zero_of_the_shifts": "The blank only adds HfO₂ to HfO₂, which should shift nothing, yet its vacuum step lies 0.41 ± 0.05 V from that of the stack with no layer, for an unknown cause. So the zero of these shifts is unsure by about that much, and those from the blank were mostly more negative than the measured ones.", "threshold_shift_of_all_cells_V": {"mean": -0.626, "standard_error": 0.07, "cells": 127, "mean_from_the_stack_with_no_layer": -0.213}, "r2SCAN": {"vacuum_step_hafnia_less_silica_eV": -0.888, "slab_gap_eV": 4.132, "highest_filled_state_shares": {"O": 0.93, "Si": 0.0, "Hf": 0.05, "Lu": 0.01, "La": 0.01}, "lowest_empty_state_shares": {"O": 0.04, "Si": 0.0, "Hf": 0.0, "Lu": 0.0, "La": 0.95}, "threshold_shift_V": -0.209, "largest_force_left_eV_per_angstrom": 0.094, "dopants": {"La": {"effective_coordination_number": 5.29, "oxygen_bond_angstrom": 2.447, "share_of_its_oxygens_on_Si": 0.68, "share_of_its_oxygens_on_Hf": 0.35}, "Lu": {"effective_coordination_number": 5.78, "oxygen_bond_angstrom": 2.235, "share_of_its_oxygens_on_Si": 0.69, "share_of_its_oxygens_on_Hf": 0.41}}, "Si_O_Si_bridges": 35, "oxygens_on_one_Si": 27, "O_O_bonds": 0}, "structure_from_the_learned_potentials": {"cell_angstrom": [10.5, 10.5, 31.0], "elements": "O O Si O Si Si Si O O O O Si O O O O O O O Si O Si O Si O Si Si O O Si O Si O O O O O Si O O Si O Si Si O O Si O O O O Si Si O O O Si O Si O O O O O O O O Si O Si Si O O O O O Hf O O Hf Hf Hf O O Hf O O O O O Hf O O Hf Hf Hf Hf O O O O O Hf O Hf O O O Hf O O O O O O O Hf Hf Hf Hf Hf O Hf Hf O O O O O O Hf O O Hf O O O Hf O O Hf O O O O O Lu Lu O O La La O O O La O La O O O O O Lu O O Lu O Lu La O La Lu O", "tags": "101011100100100101101010100100100100001110111010000001001110011101100010112121111111211222211212121111211221211222221111112121111111211112211111111111111111111111111111111111", "positions_angstrom": [[1.8, 9.16, 12.038], [4.858, 1.587, 7.65], [4.851, 6.658, 9.576], [4.294, 5.002, 6.729], [4.715, 6.24, 16.297], [3.008, 1.209, 14.511], [9.799, 4.606, 15.084], [9.667, 4.363, 6.133], [8.791, 8.791, 8.277], [0.204, 9.895, 14.121], [9.619, 6.216, 7.797], [8.195, 3.984, 6.754], [4.231, 8.1, 12.918], [8.882, 0.385, 5.182], [7.023, 5.058, 6.398], [9.384, 5.073, 10.67], [2.601, 3.229, 5.917], [9.44, 2.647, 10.447], [7.068, 3.887, 10.695], [2.325, 1.642, 6.018], [9.035, 7.404, 16.688], [7.65, 1.052, 6.028], [3.64, 1.396, 10.056], [9.894, 7.629, 8.533], [10.479, 0.779, 11.956], [5.708, 5.776, 6.986], [1.197, 8.036, 6.257], [2.534, 4.911, 13.054], [0.794, 8.129, 7.855], [0.125, 5.529, 6.703], [5.502, 7.688, 10.756], [8.999, 10.402, 8.282], [2.305, 1.253, 7.621], [6.313, 5.986, 16.412], [0.942, 1.291, 5.275], [7.701, 0.554, 7.58], [5.988, 5.991, 8.573], [3.509, 1.893, 8.528], [5.537, 0.394, 12.962], [1.791, 1.734, 15.488], [5.626, 7.35, 12.435], [0.524, 9.231, 5.405], [0.998, 10.343, 12.789], [9.218, 1.191, 11.056], [5.8, 1.312, 17.087], [8.339, 3.732, 8.351], [9.154, 2.962, 17.763], [3.242, 3.494, 8.537], [4.696, 9.592, 7.094], [5.389, 7.23, 6.324], [7.774, 2.646, 5.975], [4.857, 0.524, 6.393], [4.173, 8.086, 7.002], [8.583, 5.342, 14.319], [3.883, 7.493, 8.495], [3.593, 0.827, 5.409], [8.49, 3.868, 9.955], [2.303, 0.891, 13.036], [9.551, 6.577, 11.325], [1.544, 5.079, 7.363], [6.196, 0.616, 5.494], [3.18, 0.527, 18.11], [3.86, 2.576, 14.284], [10.07, 7.506, 10.118], [0.556, 6.672, 5.636], [9.174, 0.182, 9.828], [7.744, 0.638, 14.442], [10.387, 0.167, 5.762], [2.803, 8.039, 6.141], [2.924, 4.26, 7.132], [6.92, 1.26, 13.192], [10.269, 0.291, 7.372], [4.951, 2.747, 22.572], [8.43, 0.99, 22.975], [6.079, 4.516, 23.994], [4.27, 7.737, 15.844], [1.804, 6.262, 24.971], [5.066, 6.281, 22.471], [3.818, 2.98, 17.303], [1.718, 6.365, 21.171], [4.761, 1.714, 18.842], [3.297, 4.539, 18.849], [5.397, 8.365, 19.018], [8.466, 8.036, 23.001], [9.489, 1.013, 24.749], [1.145, 7.789, 17.027], [9.875, 10.068, 21.009], [6.077, 1.015, 24.002], [8.275, 2.763, 25.096], [3.134, 8.014, 24.933], [6.967, 6.268, 23.376], [9.403, 10.263, 16.752], [3.03, 8.142, 21.07], [1.804, 9.759, 24.975], [4.024, 7.97, 23.125], [6.968, 2.764, 23.376], [1.416, 2.988, 21.325], [8.273, 6.258, 25.091], [8.25, 9.141, 18.897], [9.766, 7.154, 19.263], [4.277, 0.717, 20.646], [7.35, 9.619, 21.356], [9.491, 4.514, 24.736], [1.192, 9.434, 19.197], [7.544, 0.365, 17.57], [3.13, 1.011, 24.922], [0.053, 2.756, 24.033], [0.027, 2.173, 17.296], [6.968, 9.765, 23.379], [8.456, 4.498, 23.03], [2.596, 6.31, 23.097], [8.273, 9.759, 25.102], [0.052, 6.261, 24.035], [0.051, 9.759, 24.044], [6.077, 8.015, 24.003], [0.764, 4.509, 25.809], [4.093, 4.52, 23.066], [3.845, 1.048, 22.858], [10.141, 8.799, 17.928], [8.85, 4.383, 20.964], [1.993, 2.038, 17.58], [3.646, 10.39, 15.084], [9.489, 8.014, 24.745], [8.963, 8.099, 20.907], [3.132, 4.515, 24.921], [0.318, 4.862, 21.359], [6.5, 0.631, 19.433], [2.57, 9.629, 23.109], [4.142, 6.076, 17.82], [7.894, 6.266, 21.226], [5.537, 9.671, 20.452], [2.118, 2.814, 19.464], [0.764, 1.014, 25.818], [8.528, 1.095, 20.801], [7.468, 2.848, 21.338], [4.078, 5.097, 15.35], [9.999, 2.474, 21.075], [1.803, 2.76, 24.969], [0.763, 8.008, 25.816], [5.014, 9.692, 22.491], [1.377, 9.64, 21.209], [8.696, 1.654, 18.854], [6.777, 9.206, 16.508], [2.54, 2.931, 23.091], [0.598, 5.633, 15.18], [0.384, 7.838, 21.637], [0.25, 5.839, 17.661], [5.432, 9.34, 14.847], [6.596, 2.872, 13.452], [3.986, 5.595, 10.382], [2.107, 7.092, 13.567], [8.857, 7.787, 14.363], [4.975, 3.572, 19.425], [8.099, 2.294, 16.607], [2.995, 4.629, 21.129], [4.096, 3.944, 11.843], [8.095, 6.81, 11.973], [3.087, 8.408, 18.126], [9.151, 4.138, 18.959], [5.603, 5.733, 12.67], [7.826, 1.108, 11.848], [1.778, 4.275, 17.276], [9.384, 4.388, 16.647], [9.795, 1.239, 15.248], [0.037, 6.836, 12.587], [10.301, 3.229, 14.423], [7.475, 4.771, 12.572], [1.924, 1.039, 21.674], [7.128, 7.553, 17.751], [5.817, 3.256, 15.824], [1.941, 6.157, 19.214], [3.933, 10.042, 11.434], [2.219, 4.02, 15.068], [6.633, 8.096, 13.501]]}, "structure_after_r2SCAN": {"cell_angstrom": [10.5, 10.5, 31.0], "elements": "O O Si O Si Si Si O O O O Si O O O O O O O Si O Si O Si O Si Si O O Si O Si O O O O O Si O O Si O Si Si O O Si O O O O Si Si O O O Si O Si O O O O O O O O Si O Si Si O O O O O Hf O O Hf Hf Hf O O Hf O O O O O Hf O O Hf Hf Hf Hf O O O O O Hf O Hf O O O Hf O O O O O O O Hf Hf Hf Hf Hf O Hf Hf O O O O O O Hf O O Hf O O O Hf O O Hf O O O O O Lu Lu O O La La O O O La O La O O O O O Lu O O Lu O Lu La O La Lu O", "tags": "101011100100100101101010100100100100001110111010000001001110011101100010112121111111211222211212121111211221211222221111112121111111211112211111111111111111111111111111111111", "positions_angstrom": [[1.508, 9.062, 11.76], [4.858, 1.587, 7.65], [4.79, 6.592, 9.538], [4.294, 5.002, 6.729], [4.342, 6.049, 16.141], [2.694, 1.076, 14.26], [9.442, 4.456, 14.9], [9.667, 4.363, 6.133], [8.791, 8.791, 8.277], [0.137, 9.568, 14.028], [9.619, 6.216, 7.797], [8.195, 3.984, 6.754], [3.885, 7.968, 12.834], [8.882, 0.385, 5.182], [7.023, 5.058, 6.398], [9.453, 5.047, 10.55], [2.601, 3.229, 5.917], [9.358, 2.606, 10.524], [7.044, 3.886, 10.614], [2.325, 1.642, 6.018], [8.716, 7.176, 16.488], [7.65, 1.052, 6.028], [3.566, 1.402, 10.054], [9.894, 7.629, 8.533], [10.037, 0.66, 12.191], [5.708, 5.776, 6.986], [1.197, 8.036, 6.257], [2.127, 4.886, 12.922], [0.794, 8.129, 7.855], [0.125, 5.529, 6.703], [5.32, 7.61, 10.754], [8.999, 10.402, 8.282], [2.305, 1.253, 7.621], [5.932, 5.744, 16.257], [0.942, 1.291, 5.275], [7.701, 0.554, 7.58], [5.988, 5.991, 8.573], [3.509, 1.893, 8.528], [5.289, 0.193, 12.822], [1.446, 1.573, 15.214], [5.267, 7.195, 12.388], [0.524, 9.231, 5.405], [0.746, 10.158, 12.65], [8.999, 1.148, 11.05], [5.442, 1.039, 16.77], [8.339, 3.732, 8.351], [8.804, 2.72, 17.511], [3.242, 3.494, 8.537], [4.696, 9.592, 7.094], [5.389, 7.23, 6.324], [7.774, 2.646, 5.975], [4.857, 0.524, 6.393], [4.173, 8.086, 7.002], [8.245, 5.257, 14.198], [3.883, 7.493, 8.495], [3.593, 0.827, 5.409], [8.492, 3.864, 9.955], [2.014, 0.761, 12.785], [9.384, 6.515, 11.276], [1.544, 5.079, 7.363], [6.196, 0.616, 5.494], [2.816, 0.273, 17.852], [3.533, 2.45, 14.04], [9.97, 7.5, 10.124], [0.556, 6.672, 5.636], [9.253, 0.18, 9.814], [7.591, 0.352, 14.126], [10.387, 0.167, 5.762], [2.803, 8.039, 6.141], [2.924, 4.26, 7.132], [6.671, 1.062, 12.992], [10.269, 0.291, 7.372], [4.574, 2.482, 22.318], [8.046, 0.723, 22.72], [5.699, 4.246, 23.731], [3.922, 7.565, 15.712], [1.425, 5.992, 24.708], [4.688, 6.012, 22.212], [3.454, 2.731, 17.051], [1.327, 6.095, 20.943], [4.404, 1.451, 18.552], [2.924, 4.281, 18.633], [5.082, 8.124, 18.794], [8.078, 7.78, 22.747], [9.11, 0.743, 24.486], [0.829, 7.579, 16.784], [9.502, 9.808, 20.818], [5.698, 0.745, 23.738], [7.896, 2.493, 24.832], [2.754, 7.744, 24.669], [6.587, 5.998, 23.113], [9.087, 10.013, 16.436], [2.626, 7.868, 20.806], [1.425, 9.489, 24.712], [3.65, 7.704, 22.866], [6.588, 2.494, 23.113], [1.036, 2.718, 21.07], [7.894, 5.988, 24.828], [7.941, 8.958, 18.647], [9.377, 6.913, 19.018], [3.917, 0.486, 20.389], [6.982, 9.368, 21.096], [9.112, 4.244, 24.473], [0.795, 9.208, 18.986], [7.22, 0.146, 17.291], [2.75, 0.742, 24.659], [-0.327, 2.486, 23.77], [-0.325, 1.936, 17.024], [6.588, 9.496, 23.116], [8.069, 4.222, 22.779], [2.226, 6.039, 22.845], [7.893, 9.49, 24.839], [-0.328, 5.991, 23.772], [-0.328, 9.489, 23.781], [5.697, 7.745, 23.74], [0.385, 4.239, 25.546], [3.715, 4.253, 22.811], [3.474, 0.786, 22.587], [9.802, 8.596, 17.672], [8.475, 4.12, 20.721], [1.633, 1.799, 17.327], [3.298, 10.241, 14.826], [9.11, 7.744, 24.482], [8.6, 7.85, 20.659], [2.752, 4.245, 24.658], [-0.062, 4.593, 21.126], [6.138, 0.388, 19.137], [2.197, 9.354, 22.853], [3.762, 5.855, 17.653], [7.507, 6.002, 20.994], [5.192, 9.454, 20.191], [1.735, 2.549, 19.221], [0.384, 0.744, 25.555], [8.17, 0.836, 20.538], [7.092, 2.571, 21.082], [3.674, 4.952, 15.179], [9.622, 2.208, 20.841], [1.424, 2.491, 24.706], [0.383, 7.738, 25.553], [4.639, 9.426, 22.222], [0.983, 9.38, 20.996], [8.375, 1.39, 18.597], [6.495, 8.952, 16.281], [2.164, 2.674, 22.832], [0.254, 5.451, 15.07], [-0.006, 7.563, 21.409], [-0.096, 5.625, 17.438], [5.087, 9.187, 14.707], [6.371, 2.652, 13.365], [3.845, 5.524, 10.214], [1.769, 7.075, 13.678], [8.53, 7.774, 14.233], [4.626, 3.311, 19.138], [7.744, 2.061, 16.365], [2.621, 4.367, 20.87], [3.574, 3.866, 11.648], [7.873, 6.64, 11.814], [2.717, 8.139, 18.009], [8.762, 3.863, 18.736], [5.222, 5.583, 12.587], [7.486, 1.022, 11.573], [1.42, 4.027, 17.075], [9.019, 4.162, 16.449], [9.55, 1.036, 14.96], [-0.248, 6.854, 12.609], [9.939, 3.097, 14.202], [7.106, 4.67, 12.518], [1.546, 0.775, 21.432], [6.816, 7.306, 17.554], [5.466, 3.09, 15.628], [1.545, 5.908, 18.989], [3.665, 9.861, 11.255], [1.84, 3.856, 14.859], [6.303, 7.898, 13.425]]}, "run_times": ["melt and quench of 2 cells with the learned potential PET-MAD, 64 runs (174 atoms): 2,757 to 5,370 s each on 4 vCPUs (AMD EPYC, Intel Xeon).", "r²SCAN relaxation, 128 runs (174 atoms): 119 to 1,285 s each on 16 vCPUs (AMD EPYC, Intel Xeon).", "HSE06 single point, 3 runs (174 atoms): 583 to 1,109 s each on 16 vCPUs (AMD EPYC, Intel Xeon)."]}